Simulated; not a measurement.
{"formula": "Hf2TaTe6", "space_group": "C2/m", "property": "optical response and colour of a metal", "method": {"name": "r²SCAN+rVV10", "program": "dft", "known_error": "In our tests on 21 metals, its reflectance near 633 nm missed the measured one by 4 percentage points in the median, but by 19 to 28 in copper, TiN and AuAl₂, and in an earlier test by 38 in VN."}, "notes": ["The spectrum is that of independent particles, without local fields or spin–orbit coupling. The free electrons' damping isn't calculated, but taken as 0.1 eV. The transitions between bands are smeared by 0.1 eV, and their lifetimes, which would smooth peaks and dips, are left out.", "A reflectance is a flat surface's at normal incidence, and the colour is that of its mirror reflection in daylight. They and ε are means over polarisations. The film is free-standing and has that mean ε, and the sunlight is AM1.5G. The sphere is far smaller than the wavelength, and a value for a range is a mean over photon energy. The dip is the lowest clear local minimum from 390 to 750 nm, and its place is only rough.", "Local fields would change ε most for light polarised perpendicular to its layers.", "The lowest plasmon is taken as the first energy at which ε₁ rises through zero with an ε₂ under 2, or under 5 if that zero is sharp. The strongest peak of energy loss can lie far higher. Over 8 eV ε₁ often grazes zero, so the plasmon can be many eV wide, and another zero could have counted. Its energy hasn't been tested against measurement."], "values": {"unscreened_plasma_energy_of_free_electrons_eV": 3.06, "least_unscreened_plasma_energy_over_polarisations_eV": 0.91, "polarisation_of_plasmon_and_onset": "in the direction in which the crystal conducts best", "lowest_plasmon_eV": 17.76, "interband_onset_eV": null, "reflectance_percent": {"450 nm": 27, "550 nm": 24, "633 nm": 40, "650 nm": 43}, "permittivity_at_633_nm": {"ε1": 1.3, "ε2": 4.7}, "dip_in_reflectance": {"wavelength_nm": 530, "reflectance_percent": 23}, "interband_ε2": {"0.5 eV": 11, "0.75 eV": 9.2, "1 eV": 16, "1.25 eV": 17, "1.5 eV": 12, "2 eV": 4.4, "3 eV": 5.6, "5 eV": 10}, "colour_CIELAB": {"L*": 60, "a*": 14, "b*": 1, "C*": 14}, "sunlight_absorbed_by_an_opaque_piece_percent": 59, "daylight_through_a_10_nm_film_percent": 64, "width_of_hyperbolic_range_eV": 0.33, "absorption_of_a_small_sphere_in_water_um2_per_um3": {"400 to 700 nm": 18, "700 to 1350 nm": 7.2}, "mean_interband_ε2_from_800_to_2500_nm": 13}, "structure": {"cell": {"a": 17.841, "b": 3.862, "c": 8.313, "beta": 108.79}, "sites": [["Hf", "4i", 0.3346, 0, 0.6693], ["Ta", "2a", 0, 0, 0], ["Te", "4i", 0.1653, 0, 0.0761], ["Te", "4i", 0.1647, 0, 0.5855], ["Te", "4i", 0.4968, 0, 0.2446]], "relaxed_in": "r²SCAN+rVV10", "starting_structure": "a calculated one from the Alexandria database"}, "ground_state": {"method": "r²SCAN+rVV10", "program": "dft", "energy_above_hull_meV_per_atom": 45, "magnetic_order": "none"}, "notes_on_the_results": {"notes": ["The free electrons' plasma energy is 3.06 eV (3.8 at 51° from a, 3.5 along b and 0.9 at 32° from c). The plasmon is given for light polarised in the direction in which the crystal conducts best. That polarisation's ε₁ first rises through zero at 0.87 eV, but with an ε₂ of 20 that is too damped to count as a plasmon. The lowest zero that is sharp, or has little loss, is the plasmon at 17.76 eV.", "Up to 8 eV, the mean ε₂ of the transitions between bands has local peaks of 18 at 1.2 eV and 11 at 4.7 eV. For light polarised in the direction in which the crystal conducts best, the ε₂ of the transitions between bands is already over 1 at 0.3 eV, the lowest energy that is looked at, so no onset is given. A clear window, in which it stays under 1 just above the plasmon, is looked for only where the plasmon lies under 5 eV.", "At 633 nm, by axis, ε is −3.6 + 5.6i along b, −1.8 + 4.8i at 52° from a and 9.2 + 3.7i at 33° from c. Depending on the polarisation, the reflectance runs from 28 to 51%, a contrast of 23 points.", "Between 0.5 and 5 eV, a small sphere of it in water absorbs with its most prominent peak at 2.00 eV, where its cross-section for each volume is 27 μm² per μm³ and ε is −2.8 + 5.2i for the polarisation that absorbs most. By 5 eV that cross-section has risen further, to 37. The sphere's plasmon needs ε₁ near −3.5 and a small ε₂.", "From 0.33 eV to 0.66 eV the crystal is hyperbolic: ε₁ is negative for one polarisation and positive for another, and in both larger in size than ε₂. The loss matters least at 0.41 eV, where ε is −79 + 31i at 51° from a and 6.8 + 1.8i at 32° from c. Its lower end is set by the positive ε₁, and just beyond it ε is 3.4 + 3.4i at 32° from c. Its upper end is set by the negative ε₁, and just beyond it ε is −16 + 17i along b."]}, "run_times": {"this_property": ["r²SCAN+rVV10 single point with independent-particle optics (9 atoms, 240 k-points, 120-point k-mesh for the optics, 171 bands, k·p interpolation between the k-points): 70 s on 16 vCPUs (Intel Xeon)."]}}